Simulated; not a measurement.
{"material": "YCu2Si2", "structure_type": "ThCr2Si2 type", "space_group": "I4/mmm (139)", "method": "Plane-wave PAW DFT, on a perfect, fully ordered crystal. r²SCAN, PBEsol and RPBE each relaxed it at 0 K within its space group, and searched its primitive cell for a lower electronic or magnetic state. Each keeps its own lattice. The main method is r²SCAN, whose lattice and moments any further method takes, with no such search. Spin–orbit coupling is left out unless it's named. The linearised Boltzmann equation was solved with harmonic phonons and their couplings from density-functional perturbation theory. It leaves out thermal expansion, anharmonicity, defects, and scattering by other electrons or by spins. A mean resistivity is that of the mean conductivity. A mean free path is the Fermi surface's ρλ over the resistivity, unless it's weighted by the current.", "lab_check": "This method missed its lab check. At room temperature the main method differed from the measured phonon-limited resistivities of 10 compounds by a factor of 1.6 on average (7 too low). Studies of one compound can differ by 70%. It differed from 16 less certain values, most of which include defects' resistance, by a factor of 1.9 on average (15 too low).", "conventional_cell_by_method": {"r²SCAN": {"a_A": 3.9634, "c_A": 9.9124}, "PBEsol": {"a_A": 3.9312, "c_A": 9.87}, "RPBE": {"a_A": 4.0136, "c_A": 10.0779}}, "primitive_cell_in_r²SCAN": {"vectors_A": [[-1.9817, 1.9817, 4.9562], [1.9817, -1.9817, 4.9562], [1.9817, 1.9817, -4.9562]], "fractional_sites": [["Y", 0.0, 0.0, 0.0], ["Si", 0.6185, 0.6185, 0.0], ["Si", 0.3815, 0.3815, 0.0], ["Cu", 0.25, 0.75, 0.5], ["Cu", 0.75, 0.25, 0.5]]}, "by_method": {"r²SCAN": {"resistivity_uohm_cm": {"295 K": {"along a": 10.0, "along c": 9.69, "mean": 9.89}, "373 K": {"along a": 13.1, "along c": 12.8, "mean": 13.0}, "673 K": {"along a": 24.3, "along c": 24.0, "mean": 24.2}}, "at_295_K": {"mean_free_path_nm": {"along a": 17.2, "along c": 14.6}, "current_weighted_mean_free_path_nm": {"along a": 18.2, "along c": 15.3}}, "on_the_0_K_Fermi_surface": {"electron_phonon_coupling": 0.225, "transport_coupling": {"along a": 0.239, "along c": 0.231}, "log_mean_phonon_meV": 22.3, "squared_plasma_energy_eV2": {"along a": 25.6, "along c": 25.6}}}, "PBEsol": {"resistivity_uohm_cm": {"295 K": {"along a": 9.42, "along c": 8.75, "mean": 9.18}, "373 K": {"along a": 12.3, "along c": 11.5, "mean": 12.1}, "673 K": {"along a": 23.0, "along c": 21.9, "mean": 22.6}}, "at_295_K": {"mean_free_path_nm": {"along a": 17.7, "along c": 15.4}, "current_weighted_mean_free_path_nm": {"along a": 18.7, "along c": 16.4}}, "on_the_0_K_Fermi_surface": {"electron_phonon_coupling": 0.211, "transport_coupling": {"along a": 0.224, "along c": 0.218}, "log_mean_phonon_meV": 22.1, "squared_plasma_energy_eV2": {"along a": 25.5, "along c": 26.8}}}, "RPBE": {"resistivity_uohm_cm": {"295 K": {"along a": 10.7, "along c": 10.6, "mean": 10.7}, "373 K": {"along a": 14.0, "along c": 13.9, "mean": 13.9}, "673 K": {"along a": 25.7, "along c": 25.8, "mean": 25.7}}, "at_295_K": {"mean_free_path_nm": {"along a": 16.5, "along c": 13.7}, "current_weighted_mean_free_path_nm": {"along a": 17.5, "along c": 14.5}}, "on_the_0_K_Fermi_surface": {"electron_phonon_coupling": 0.223, "transport_coupling": {"along a": 0.231, "along c": 0.228}, "log_mean_phonon_meV": 21.2, "squared_plasma_energy_eV2": {"along a": 23.3, "along c": 23.4}}}, "r²SCAN with spin–orbit coupling": {"resistivity_uohm_cm": {"295 K": {"along a": 10.0, "along c": 9.71, "mean": 9.91}, "373 K": {"along a": 13.1, "along c": 12.8, "mean": 13.0}, "673 K": {"along a": 24.3, "along c": 24.0, "mean": 24.2}}, "at_295_K": {"mean_free_path_nm": {"along a": 17.1, "along c": 14.6}, "current_weighted_mean_free_path_nm": {"along a": 18.2, "along c": 15.3}}, "on_the_0_K_Fermi_surface": {"electron_phonon_coupling": 0.225, "transport_coupling": {"along a": 0.24, "along c": 0.231}, "log_mean_phonon_meV": 22.3, "squared_plasma_energy_eV2": {"along a": 25.6, "along c": 25.5}}}}, "mean_resistivity_at_295_K": {"range_across_methods_as_percent_of_their_mean": 15.0, "over_copper's_in_the_same_functional": {"r²SCAN": 5.97, "PBEsol": 5.66, "RPBE": 5.72, "r²SCAN with spin–orbit coupling": 5.98}}, "convergence_in_r²SCAN_at_295_K": {"meshes": {"electrons": [20, 20, 20], "phonons": [4, 4, 4], "scattering": [16, 16, 16]}, "compared_with": "only a scattering mesh of half the divisions", "largest_change_of_the_resistivity_along_an_axis_percent": -0.1}, "run_times": ["r²SCAN relaxation of the crystal, with a search for lower electronic states, in the DFT code (5 atoms): 207 s on 32 vCPUs (AMD EPYC).", "PBEsol relaxation of the crystal, with a search for lower electronic states, in the DFT code (5 atoms): 162 s on 32 vCPUs (AMD EPYC).", "RPBE relaxation of the crystal, with a search for lower electronic states, in the DFT code (5 atoms): 107 s on 32 vCPUs (AMD EPYC).", "r²SCAN phonons and phonon-limited resistivity, in the DFT code, 2 runs (5 atoms): 1,120 to 1,554 s each on 32 vCPUs (AMD EPYC).", "PBEsol phonons and phonon-limited resistivity, in the DFT code, 2 runs (5 atoms): 442 to 830 s each on 32 vCPUs (AMD EPYC).", "RPBE phonons and phonon-limited resistivity, in the DFT code, 2 runs (5 atoms): 636 to 1,674 s each on 32 vCPUs (AMD EPYC, Intel Xeon).", "r²SCAN with spin–orbit coupling phonons and phonon-limited resistivity, in the DFT code, 2 runs (5 atoms): 363 to 439 s each on one H100."]}